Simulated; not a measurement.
{"formula": "Y3AuC2", "space_group": "P6_3/mmc", "property": "electric field gradients and quadrupole couplings", "method": {"name": "r²SCAN", "program": "dft", "known_error": "These runs use's own PAW data, which differ from the ground state's."}, "notes": ["The gradients are for atoms at rest. Vzz is the tensor's principal value of largest size. A coupling is the size of eQVzz/h, for the isotope's tabulated quadrupole moment Q (Stone, IAEA, INDC(NDS)-0833, 2021). A site's number counts its element's sites in the structure's order.", "Spin–orbit coupling is left out, which can move the gradients at and beside Au. In our tests it moved some heavy elements' by next to nothing, and Bi's in Bi₂Se₃ by over half."], "caution": "Some of these results are doubtful; see the notes after them.", "structure": {"cell": {"a": 3.654, "c": 20.132}, "sites": [["Y", "2a", 0, 0, 0], ["Y", "4f", "1/3", "2/3", 0.1361], ["Au", "2b", 0, 0, 0.25], ["C", "4f", "1/3", "2/3", 0.5785]], "relaxed_in": "r²SCAN", "starting_structure": "a calculated one from the Open Quantum Materials Database"}, "values": {"sites": {"Y1": {"Vzz_1e21_V_per_m2": -2.54, "asymmetry": 0.0}, "Y2": {"Vzz_1e21_V_per_m2": 7.21, "asymmetry": 0.0}, "Au": {"Vzz_1e21_V_per_m2": 8.99, "asymmetry": 0.0, "Vzz_axis": "along c", "isotope": "197Au", "quadrupole_coupling_size_MHz": 119, "highest_NQR_line_MHz": 59.5}, "C": {"Vzz_1e21_V_per_m2": 0.68, "asymmetry": 0.0}}}, "ground_state": {"method": "r²SCAN", "program": "dft", "energy_above_hull_meV_per_atom": 72, "magnetic_order": "none"}, "notes_on_the_results": {"notes": ["By Löwdin's projections in the DFT code, Au's d orbitals hold 9.74 electrons, and dxy + dx²−y² − (dxz + dyz)/2 − dz² is +0.04, with z along the axis of Vzz. These counts move charge from anions to cations, so they compare only between sites with like neighbours, and to about 0.03 electron. A positive imbalance makes Vzz more positive, but uneven p orbitals, which aren't counted, often outweigh it.", "The gradient at Au is less sure than the known error says. Those of linear gold(I) were 11 to 38% too small, and those of square-planar gold(III) up to 1.9 mm/s off, most of all where the measured one is near zero.", "At Y1, Y2 and C, a coarser mesh of k-points may change the gradient by up to a quarter, or by 0.04 × 10²¹ V/m² where it is small.", "The remaining notes are on the crystal's structure and ground state.", "The ground state's bands, in r²SCAN, touch or overlap only slightly, and that functional can close a real gap."]}, "run_times": {"this_property": ["r²SCAN single point with electric field gradients (12 atoms, 1,156 k-points): 67 s on 4 vCPUs (Intel Xeon).", "r²SCAN single point with electric field gradients on a coarser k-mesh as a check (12 atoms, 588 k-points): 34 s on 4 vCPUs (Intel Xeon).", "r²SCAN single point (12 atoms, 588 k-points): 17 s on 4 vCPUs (AMD EPYC).", "Together these used 7.9 vCPU-minutes."]}}